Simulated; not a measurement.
{"formula": "KCaCeBr6", "space_group": "P-31c", "property": "band gap", "method": {"name": "HSE06, without phonons or spin–orbit coupling", "program": "dft", "known_error": "We have no test on such magnets, and in our tests on 44 magnetic insulators of 3d metals HSE06 missed the measured gap by 0.7 eV on average."}, "notes": ["The remaining notes are on the crystal's structure and ground state.", "r²SCAN+U can choose the wrong magnetic order, or give one to a crystal that really has none."], "caution": "The crystal's structure or ground state is in some doubt; see the notes after the results.", "values": {"band_gap_eV": 4.83, "gap_type": "direct", "valence_top_at": "M", "conduction_bottom_at": "M", "least_direct_gap_eV": 4.83, "sizes_of_the_largest_moments_within_atomic_spheres_μB": {"Ce": 0.99}}, "structure": {"cell": {"a": 7.546, "c": 13.989}, "sites": [["K", "2b", 0, 0, 0], ["Ca", "2c", "1/3", "2/3", 0.25], ["Ce", "2d", "2/3", "1/3", 0.25], ["Br", "12i", 0.0027, 0.366, 0.1325]], "relaxed_in": "r²SCAN+U (U = 1 eV on Ce)", "starting_structure": "a calculated one from the Alexandria database"}, "ground_state": {"method": "r²SCAN+U", "program": "dft", "energy_above_hull_meV_per_atom": 16, "band_gap_eV": 2.15, "magnetic_order": "ferromagnetic", "kind_of_order_is_decided_in_this_method": false}, "notes_on_the_results": {"notes": ["Both edges belong to the majority spin.", "The remaining notes are on the crystal's structure and ground state.", "The magnetic order is undecided, since the lowest states are too close to rank with confidence. The spins lie 7.5 Å or more apart and hardly couple, so they would be paramagnetic at all but the lowest temperatures."]}, "run_times": {"this_property": ["HSE06 single point with band energies (18 atoms, 12 k-points, bands at 2 k-points, spin-polarised): 3.5 min on 16 vCPUs (Intel Xeon)."]}}